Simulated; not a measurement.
{"formula": "C5H12BaCl2O11P2", "space_group": "C2/m", "property": "orbital make-up of the electronic states", "method": {"name": "r²SCAN+rVV10, with Löwdin's projections of the states", "program": "our DFT code", "known_error": "In our tests on 61 crystals, our DFT code and VASP agreed within 0.05 eV on a centre and 1 point on a share nine times in ten, but another choice of orbitals often changes a share by 10 to 60% of itself, and typically moves a centre by 0.1 eV, or by 0.3 for an early metal's d and 0.7 for a metal's p."}, "notes": ["Our DFT code projects the states on free atoms' orbitals, made orthogonal by Löwdin's method, and our own script averages over energy, so counts and shares are approximate.", "A shell's centre is the mean energy of the middle 80% of its filled states, over all its element's atoms, and its marks are the means around their 10% and 90% points. Its count includes its share of the bonds, so a formally empty shell has one too.", "Energies are from the valence-band top, and states are counted down to −12 eV, or −17 for Ba 5p. A shell may have gaps between its marks, so its centre is a mean and needn't be a level. Weight in a distant band can pull a mark far out, and the centre too.", "The shares of the highest filled and the lowest empty state are means over any states that are degenerate with them. Those within 0.3 eV can differ, since a flatter band nearby can outweigh that state.", "The rest of the states lies in shells that aren't named, such as most elements' outer s, or in no orbital, as between the atoms. Most metals' empty p shells aren't projected on, so their neighbours' counts and shares take in part of that weight.", "The empty d shell of Ba is projected on for the shares, and not for the counts.", "The d shell of Ba is wide enough to take in part of the neighbours' states, so its weight in the filled states can be too high.", "These states are calculated without spin–orbit coupling, which would split Ba 5p.", "The remaining notes are on the crystal's structure and ground state.", "The gap in r²SCAN+rVV10 is typically 20 to 30% too narrow, by our tests."], "caution": "Some of these results are doubtful; see the notes after them.", "values": {"filled_shells": {"Ba 5p": {"electrons_per_atom": 6.0, "centre_eV": -9.49, "lower_mark_eV": -9.7, "upper_mark_eV": -7.8}, "H 1s": {"electrons_per_atom": 0.5, "centre_eV": -5.08, "lower_mark_eV": -7.7, "upper_mark_eV": -3.1}, "C 2p": {"electrons_per_atom": 2.6, "centre_eV": -4.84, "lower_mark_eV": -7.4, "upper_mark_eV": -2.2}, "P 3p": {"electrons_per_atom": 1.4, "centre_eV": -5.39, "lower_mark_eV": -10.5, "upper_mark_eV": -2.0}, "O 2p": {"electrons_per_atom": 4.9, "centre_eV": -2.85, "lower_mark_eV": -6.8, "upper_mark_eV": -0.5}, "Cl 3p": {"electrons_per_atom": 5.1, "centre_eV": -2.34, "lower_mark_eV": -5.9, "upper_mark_eV": -0.6}}, "shares_within_0.3_eV_of_the_valence_band_top_percent": {"O 2p": 70, "Cl 3p": 15, "C 2p": 11, "the rest": 3}, "shares_within_0.3_eV_of_the_conduction_band_bottom_percent": {"C 2p": 31, "Cl 3p": 24, "O 2p": 13, "H 1s": 4, "P 3p": 3, "Ba 5d": 1, "the rest": 25}, "shares_of_the_highest_filled_state_percent": {"O 2p": 62, "Cl 3p": 18, "C 2p": 16, "P 3p": 1, "the rest": 4}, "shares_of_the_lowest_empty_state_percent": {"Cl 3p": 33, "C 2p": 21, "O 2p": 4, "P 3p": 3, "H 1s": 2, "the rest": 36}}, "structure": {"cell": {"a": 15.695, "b": 7.509, "c": 14.312, "beta": 118.8}, "sites": [["Ba", "4i", 0.2094, 0, 0.4446], ["H", "4i", 0.1536, 0, 0.0195], ["H", "4i", 0.294, 0, 0.9522], ["H", "8j", 0.0193, 0.1038, 0.6896], ["H", "8j", 0.066, 0.3004, 0.457], ["H", "8j", 0.1056, 0.117, 0.0932], ["H", "8j", 0.1155, 0.2646, 0.5788], ["H", "8j", 0.1826, 0.1165, 0.8714], ["C", "4i", 0.1461, 0, 0.0911], ["C", "4i", 0.2266, 0, 0.8771], ["C", "4i", 0.2433, 0, 0.7829], ["C", "4i", 0.2419, 0, 0.1902], ["C", "4i", 0.4959, 0, 0.1955], ["P", "4i", 0.37, 0, 0.716], ["P", "4i", 0.4306, 0, 0.275], ["O", "4i", 0.0169, 0, 0.3085], ["O", "4i", 0.1808, 0, 0.6909], ["O", "4i", 0.2525, 0, 0.2795], ["O", "4i", 0.3188, 0, 0.1718], ["O", "4i", 0.3398, 0, 0.8116], ["O", "8j", 0.0511, 0.3282, 0.6665], ["O", "8j", 0.1282, 0.271, 0.5188], ["O", "8j", 0.159, 0.3296, 0.3441], ["Cl", "8j", 0.0379, 0.3053, 0.8867]], "relaxed_in": "r²SCAN+rVV10", "starting_structure": "a measured one from the Crystallography Open Database"}, "ground_state": {"method": "r²SCAN+rVV10", "program": "our DFT code", "energy_above_hull_meV_per_atom": 195, "magnetic_order": "none"}, "notes_on_the_results": {"notes": ["What a shell has below the lowest energy that is counted, as in the 2s bands of N, O and F, is left out, so its count can be short. That limit may run through a band here, so the marks and centres of P 3p may depend on it.", "The highest energy at which Ba 5p holds most of the states is −9.26 eV, and the next band begins 1.85 eV above that."]}, "run_times": {"this_property": ["Our DFT code, r²SCAN+rVV10 single point with density of states, 2 runs (66 atoms, 4×4×4 k-mesh, 9×9×9 k-mesh for the density of states): 5.7 to 7.2 min each on 16 vCPUs (AMD EPYC).", "Of these, the runs added for the analysis of the shells (methods run: r²SCAN+rVV10) used 91 vCPU-minutes.", "Of these, the runs added for the analysis of the band edges (methods run: r²SCAN+rVV10) used 1.9 vCPU-hours.", "A calculation may also rest on runs that weren't added for it."]}}